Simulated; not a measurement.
{"property": "capture of carriers at a defect's level", "host": "crystalline InGaZnO₄, with Ga and Zn ordered in rows", "formula": "InGaZnO4", "space_group": "P2/m", "defect": "a vacancy of Zn next to a vacancy of Zn", "symbol": "v_Zn–v_Zn", "level": "(-2/-3)", "method": "Every value is calculated by DFT, and not measured, in our plane-wave PAW DFT code. Each is under its method's name: the screened hybrid HSE06; DD-r²SCAN, which is r²SCAN with a share of 1/ε∞ = 0.247 of unscreened exact exchange; the middle-range hybrid HISS; or plain r²SCAN, whose gap is too narrow. The cell has 168 sites, on r²SCAN's lattice, with one mean-value k-point and smooth cutoffs centred on 510 eV (HSE06 and HISS) and 540 eV (DD-r²SCAN and r²SCAN). Each charge's start came from a search of many sites, shapes and spins in r²SCAN and HSE06, on an earlier build. HSE06 relaxed those starts. To find two states that a downhill path joins, one charge's structure is then given the other charge and relaxed. Each method relaxed both states at those spins, and followed each along the line through the minima, with closed shells kept unpolarised. Lower electronic states were searched for at both minima's structures, and not at the other points. The points take a looser SCF tolerance than the default, which moved a test's energy by under 0.2 meV. Where the carrier leaves its orbital on the defect, the difference of the two curves is extended as a straight line. Levels have Kumagai and Oba's correction (Phys. Rev. B 89, 195205), and count from that method's own band edges. The ions beyond the cell are added, as a second vibration that a point charge displaces, to the relaxation energies, Huang–Rhys factors, light, barriers and cross-sections. Cross-sections follow Alkauskas, Yan and Van de Walle (Phys. Rev. B 90, 075202), on each method's anharmonic curves. All take HSE06's electron–phonon coupling with the bands within 26 meV of the edge, uncorrected for the cell's charge, and a point charge's Sommerfeld factor at HSE06's harmonic mean mass. That analysis is by our own code. There is no spin–orbit coupling, dispersion term, vibrational entropy or narrowing of the gap by vibrations.", "lab_check": {"result": "This kind missed most of the marks that were set before it was compared with measurements. Only its levels passed. The figures are HSE06's, mostly for Si, Ge and GaN, and no gate oxide or silicon nitride was checked.", "levels": "Passed in HSE06 and DD-r²SCAN, and missed in the other two. 55 of 57 were found, and missed by 0.13 eV on average (10% of the gap), and by up to 0.67. DD-r²SCAN's missed by 0.13, HISS's by 0.18 and r²SCAN's by 0.28. Differences within a host missed by 0.14 eV, which is 90% of their mean size, though those over 0.2 eV had the right sign in 93% of pairs. The only three in oxides (Ga₂O₃ and ZnO) were all about 0.4 eV too shallow (34 to 71% of their depth). HSE06's gaps of GaN and AlN are 8% too narrow, and the other hybrids' 5 to 16% too wide. Oxides' gaps may be further off.", "relaxation_energies": "Missed. 20 were too large by 0.17 eV on average (53% of the measured mean), as an offset and not a factor, and the other hybrids' were larger still. In GaN about 0.07 eV of that comes from how the measured ones are defined. Changes within a host were good to 28%, and those over 0.1 eV had the right sign in 96% of pairs. Ten phonon energies were 37% too low, largely as they leave out the ions beyond the cell.", "light": "Missed. All 16 energies were too low, by 0.45 eV on average (17%; DD-r²SCAN's missed by 12% and HISS's by 11%) and by up to 1.3 in ZnO, though changes over 0.2 eV within a host all had the right sign. Ten widths in GaN were within 11% on average, but their order was unreliable.", "cross_sections": "Missed badly. 30 of 44 got a value. The 16 that release under three times their relaxation energy were off by a median factor of 10, and by up to 10⁵. The other 14 were off by a median factor of about 6,000, and by up to 10¹⁰ or more, nearly all too low, as were all 7 at attractive centres.", "barriers": "Missed. The cross-sections' own had a value for only 11, which missed by 0.02 eV on average, or as much as their size. Of the 16 classical barriers on the curves, 8 were under 0.1 eV, and the rest were 0.12 to 2.3 eV. So a high barrier or a small cross-section here doesn't show that the real capture is slow."}, "known_error": "A random sample, of 69 levels of 25 defects, was repeated in HSE06 in a cell about twice as large, at one k-point. In gaps over 2 eV the levels moved by 0.3% of the gap on average, the relaxation energies by 1.5% of their mean and the barriers by 5% of theirs. In narrower gaps those were 1.3%, 7% and 27%, the last mostly in a few cases. Cross-sections typically moved under twofold, but at worst by over 10⁵ (in Ge). By the later, fuller set of those repeats, about one in nine distances between the minima, and one in seven Huang–Rhys factors, moved by 10% or more. Searching 26 crossings in all coordinates changed their barriers by about 20% of their mean, and lowered 5 by over 0.1 eV. In a small cell, VASP's HSE06 repeated 172 sums of the two relaxation energies to 0.3% of their mean in the wider gaps, and to 0.5% in the narrower. In one more it ended in another electronic state, and was 55% higher. A barrier that rests on an extended curve is rough. Searching 61 defects again, with three times the random moves, found a lower state at 7 of their 183 stable charges (4%).", "definitions": "Q is the mass-weighted distance along the straight line from the higher charge's minimum (x = 0) to the lower's (x = 1). A charge's relaxation energy is its energy at the other's structure above its own minimum. Its phonon energy is from the cell's curvature along Q about that minimum, and its Huang–Rhys factor counts the phonons in its relaxation. A barrier on the curves is the least classical energy at which the two states meet, with the carrier at its band's edge. Tunnelling or a crossing off the line can make a real activation energy far lower, and a repulsive centre's field adds to it. Marcus's is (released − λ)²/4λ, for the mean relaxation energy λ, where the two are within twofold. A capture is inverted if it releases more than the final charge's relaxation energy. Light's energies are vertical ones, between the level and that band's edge. They're given where they lie in the gap and both charges keep the carrier on the defect, and don't show that it glows. A width is at half height, for a Gaussian. It takes one vibration along the line for all those in the cell, and so is narrower than they would give wherever soft and stiff ones both take part. A cross-section is for direct capture by many phonons alone, into one final structure, and is the coefficient over √(3kT/m), with the density-of-states mass. It leaves out capture through excited or hydrogen-like states, other vibrations, Auger capture and light, so a real one can be far larger. The carrier is taken to be in its band, though many oxides trap holes by themselves. A host's atom between the sites, with an empty site beside it, has sometimes just swung aside by about 1 Å, with its bonds whole. A small v is a vacancy.", "notes_with_values_in_HSE06_unless_they_name_another_method": ["Some of these results are doubtful; see the notes after them."], "band_gap_eV": {"HSE06": 3.02, "DD-r²SCAN": 4.08, "HISS": 4.04, "r²SCAN": 1.79}, "level_above_valence_band_eV": {"HSE06": 1.36, "DD-r²SCAN": 2.0, "HISS": 1.87, "r²SCAN": 0.81}, "distance_between_the_minima_u½Å": {"HSE06": 3.02, "DD-r²SCAN": 3.48, "HISS": 3.65, "r²SCAN": 0.94}, "longest_move_of_an_atom_Å": {"HSE06": 0.22, "DD-r²SCAN": 0.27, "HISS": 0.29, "r²SCAN": 0.06}, "part_of_each_relaxation_energy_from_ions_beyond_the_cell_eV": 0.26, "states": [{"charge": -2, "net_spin_μB": 0, "structure_in_HSE06": "A 5-fold site of Zn is empty. A 5-fold site of Zn is empty. The two empty sites are 3.30 Å apart.", "relaxation_energy_eV": {"HSE06": 0.68, "DD-r²SCAN": 0.99, "HISS": 1.17, "r²SCAN": 0.36}, "phonon_energy_meV": {"HSE06": 25, "DD-r²SCAN": 26, "HISS": 27, "r²SCAN": 32}, "Huang_Rhys_factor": {"HSE06": 20.0, "DD-r²SCAN": 31.0, "HISS": 38.0, "r²SCAN": 6.8}}, {"charge": -3, "net_spin_μB": 1, "structure_in_HSE06": "A 5-fold site of Zn is empty. A 5-fold site of Zn is empty. The two empty sites are 3.30 Å apart.", "relaxation_energy_eV": {"HSE06": 1.19, "DD-r²SCAN": 1.37, "HISS": 1.46, "r²SCAN": 0.4}, "phonon_energy_meV": {"HSE06": 30, "DD-r²SCAN": 29, "HISS": 29, "r²SCAN": 36}, "Huang_Rhys_factor": {"HSE06": 34.0, "DD-r²SCAN": 42.0, "HISS": 46.0, "r²SCAN": 7.6}}], "electron_capture": {"reaction": "v_Zn–v_Zn(-2) + e⁻ → v_Zn–v_Zn(-3)", "centre": "repulsive", "energy_released_eV": {"HSE06": 1.66, "DD-r²SCAN": 2.08, "HISS": 2.17, "r²SCAN": 0.98}, "barrier_on_the_curves_eV": {"HSE06": 0.04, "DD-r²SCAN": 0.09, "HISS": 0.09}, "Marcus's_barrier_eV": {"HSE06": 0.14, "DD-r²SCAN": 0.17, "HISS": 0.14, "r²SCAN": 0.23}, "emitted_light_eV": {"HSE06": 0.47, "DD-r²SCAN": 0.71, "HISS": 0.71, "r²SCAN": 0.58}, "its_width_at_0_K_eV": {"DD-r²SCAN": 0.52, "HISS": 0.53, "r²SCAN": 0.37}, "absorbed_light_that_frees_the_carrier_eV": {"HSE06": 2.34, "DD-r²SCAN": 3.07, "HISS": 3.34, "r²SCAN": 1.34}, "doubts_on_the_cross_section": "With the coupling at v_Zn–v_Zn(-2) instead, HSE06 gives 1e-20 cm².", "direct_multiphonon_cross_section_at_300_K_cm²": {"HSE06": 2.4e-19, "DD-r²SCAN": 6.9e-20, "HISS": 8.2e-20, "r²SCAN": 3.3e-21}, "its_range_among_the_hybrids_in_decades": 0.5, "in_HSE06": {"coupling_eV_per_u½Å": 0.0052, "coupling_taken_at": "v_Zn–v_Zn(-3)", "Sommerfeld_factor_at_300_K": 0.0024, "coefficient_at_300_K_cm³_per_s": 5.6e-12, "cross_section_cm²": {"150 K": 2.6e-20, "450 K": 6.6e-19}, "its_activation_energy_near_300_K_eV": 0.07}}, "hole_capture": {"reaction": "v_Zn–v_Zn(-3) + h⁺ → v_Zn–v_Zn(-2)", "centre": "attractive", "energy_released_eV": {"HSE06": 1.36, "DD-r²SCAN": 2.0, "HISS": 1.87, "r²SCAN": 0.81}, "barrier_rests_on_an_extended_curve_in": "DD-r²SCAN, HISS and r²SCAN", "barrier_on_the_curves_eV": {"HSE06": "not found, as the level stops moving", "DD-r²SCAN": "0.2 to 0.3, by where the extension begins", "HISS": "0.1 to 0.2, by where the extension begins"}, "Marcus's_barrier_eV": {"HSE06": 0.05, "DD-r²SCAN": 0.14, "HISS": 0.06, "r²SCAN": 0.12}, "emitted_light_eV": {"HSE06": 0.68, "DD-r²SCAN": 1.01, "HISS": 0.7, "r²SCAN": 0.45}, "its_width_at_0_K_eV": {"r²SCAN": 0.34}, "absorbed_light_that_frees_the_carrier_eV": {"HSE06": 2.55, "DD-r²SCAN": 3.37, "HISS": 3.33, "r²SCAN": 1.21}, "doubts_on_the_cross_section": "An attractive centre often captures much faster through its hydrogen-like states. A value over 2.1e-14 cm² passes what s-wave scattering allows at 300 K, so it only shows that the capture is very fast.", "direct_multiphonon_cross_section_at_300_K_cm²": {"r²SCAN": 3.8e-14}, "in_HSE06": {"coupling_eV_per_u½Å": 0.05, "coupling_taken_at": "v_Zn–v_Zn(-2)", "Sommerfeld_factor_at_300_K": 53.0}}, "agreement_between_methods": {"the_level_lies": {"in the gap's lower half": "HSE06, DD-r²SCAN, HISS and r²SCAN"}, "the_electron's_capture_is": {"inverted": "HSE06, DD-r²SCAN, HISS and r²SCAN"}, "the_hole's_capture_is": {"inverted": "HSE06, DD-r²SCAN, HISS and r²SCAN"}, "range_of_λ_among_the_hybrids_as_percent_of_its_mean": 33}, "atoms_in_HSE06": {"orbital_that_takes_the_carrier": "By Löwdin's projections at x = 0.5 and one k-point, which can make like atoms differ, it has 58% on O6 (mostly p), 9% on O10 (mostly p) and 8% on O2 (mostly p), and 3% on the half of the atoms that is furthest from the defect.", "bonds_and_near_distances_that_change_most_Å_from_-2_to_-3": ["Zn1–O6 2.391 → 2.113", "Ga1–O10 2.167 → 2.367", "O2–O6 3.028 → 3.170", "Zn1–O12 1.973 → 2.107", "Ga1–O6 1.940 → 1.829", "Ga2–O6 1.930 → 1.823", "Ga2–O11 2.134 → 2.232", "O2–O8 4.456 → 4.510", "O7–O4 3.649 → 3.701"], "shortest_distances_between_a_vacancy's_neighbours_Å": ["O–O 2.78 → 2.80 (2.72 in the perfect crystal)", "O–O 2.79 → 2.79 (2.72 in the perfect crystal)", "O–O 2.82 → 2.83 (2.72 in the perfect crystal)", "O–O 2.83 → 2.83 (2.72 in the perfect crystal)", "O–O 3.03 → 3.17 (2.97 in the perfect crystal)", "O–O 3.11 → 3.12 (3.07 in the perfect crystal)"], "columns": "atom | place at x = 0, in Å from the defect's middle | move to x = 1, in Å | moments at x = 0 and 1, in μB | Bader charges likewise", "nearest_atoms": ["O1 | 0.86 0.51 0.40 | 0.01 0.00 0.00 | -0.90 0.90 | -0.70 -0.70", "O2 | -0.91 1.40 -2.00 | 0.03 0.01 -0.02 | 0.03 0.01 | -1.24 -1.26", "O3 | 0.79 -1.48 -2.02 | 0.01 0.00 -0.01 | 0.00 0.00 | -1.25 -1.25", "O4 | 2.64 -2.38 0.47 | 0.01 0.00 0.00 | -0.01 0.01 | -1.32 -1.32", "O5 | -0.75 3.49 0.47 | 0.00 0.00 0.01 | -0.01 0.01 | -1.32 -1.32", "O6 | -2.66 0.37 0.26 | -0.04 -0.02 0.10 | 0.76 0.00 | -0.82 -1.32", "O7 | -1.00 -2.54 0.34 | -0.04 0.03 0.00 | 0.00 0.00 | -1.31 -1.32", "O8 | -0.73 1.48 2.45 | 0.01 0.00 0.03 | -0.01 0.01 | -1.32 -1.33", "O9 | 0.92 -1.35 2.48 | 0.00 0.00 -0.01 | -0.02 0.02 | -1.32 -1.32", "Zn1 | -2.41 0.53 2.63 | -0.03 -0.03 -0.18 | 0.02 0.00 | 1.36 1.37", "Ga1 | -2.49 -1.55 0.03 | -0.01 0.11 -0.01 | 0.01 0.00 | 1.99 1.98", "Ga2 | -4.23 1.47 0.03 | 0.08 -0.07 0.01 | 0.01 0.00 | 1.99 1.98", "O10 | -2.56 -1.37 2.19 | 0.02 -0.09 0.20 | 0.07 0.00 | -1.31 -1.35", "O11 | -4.15 1.40 2.17 | -0.07 0.04 0.11 | 0.04 0.00 | -1.32 -1.35", "O12 | -2.45 0.51 4.60 | 0.00 0.01 -0.05 | 0.00 0.00 | -1.31 -1.30"]}, "curves_in_HSE06": {"columns": "x | Q in u½Å | the cell's energy in eV above its own minimum, of v_Zn–v_Zn(-2) | of v_Zn–v_Zn(-3). Brackets mark a point that the curve leaves out, as one charge's electrons are changing their state there or before it, and a dash one that wasn't obtained.", "points": ["-1.75 | -5.29 | 2.606 | (4.864)", "-1.31 | -3.95 | 1.410 | (3.625)", "-0.88 | -2.66 | 0.615 | (2.788)", "-0.47 | -1.41 | 0.166 | 1.950", "0.00 | 0.00 | 0.000 | 0.931", "0.25 | 0.75 | 0.041 | 0.533", "0.50 | 1.51 | 0.151 | 0.242", "0.75 | 2.26 | 0.295 | 0.062", "1.00 | 3.02 | 0.422 | 0.000", "1.38 | 4.16 | (0.650) | 0.152", "1.75 | 5.28 | (1.139) | 0.619", "2.10 | 6.35 | – | 1.426", "2.45 | 7.41 | – | 2.637"]}, "host_crystal": {"primitive_cell_Å": ["6.6346 0.0248 0.0275", "-1.6479 2.8543 0.0000", "1.6985 0.9806 8.6074"], "supercell_matrix": [[-2, -3, 1], [0, 3, -1], [-1, -3, -1]], "nearest_image_Å": 13.2, "means_over_directions_in_r²SCAN": {"optical_permittivity": 4.05, "static_permittivity": 11.9, "mean_longitudinal_optical_phonon_meV": 70}, "masses_of_one_band_and_valley_in_HSE06": {"electron": {"density_of_states": 0.25, "harmonic_mean": 0.25}, "hole": {"density_of_states": 2.1, "harmonic_mean": 1.7}}}, "notes_on_the_results": {"notes_with_values_in_HSE06_unless_they_name_another_method": ["This v_Zn–v_Zn(-2) lies 0.54 eV above the lowest that was found at that charge, and so is metastable. The level between the two charges' lowest states is at 1.90 eV from the valence band's edge.", "v_Zn–v_Zn(-2) is never the lowest charge (a negative U), by at least 0.14 eV: -1 and -3 are equal at 2.04 eV from the valence band's edge.", "v_Zn–v_Zn(-2) has opposed moments, and may be a broken-symmetry stand-in for its true spin state.", "At the other charge's structure v_Zn–v_Zn(-2) has a lower electronic state than the one whose values are given: by 0.07 eV in HISS (net spin 0 μB).", "In the search for starts this pair at -3 lay above its separated parts at every Fermi level, so there it isn't bound, and would last only while they can't move.", "In HSE06 the level stops moving along the line before it reaches the valence band. An excited state, which an extended curve may follow, or other motions could still take it there, so this doesn't show that holes are captured slowly.", "In HSE06 v_Zn–v_Zn(-3) changes its electronic state on the way to the conduction band, probably as its remaining hole hops to the carrier's atom. Its curve is extended from before that change.", "In DD-r²SCAN and HISS the carrier changes its orbital on the defect between the minima. The curves keep to one orbital, so barriers beyond that change are less sure.", "In HISS the range of the hole's barrier includes an extension from a point at which two orbitals seem to mix, which tends to be too high."]}, "run_times": ["HSE06 relaxation and search for lower electronic states in our DFT code, 4 runs (166 atoms): 27 to 116 s each on one H100.", "HSE06 in our DFT code: both charges' relaxations, the points of both curves, and the searches for lower electronic states (166 atoms): 399 s on one H100.", "HSE06 relaxation of the perfect supercell, and band edges in the primitive cell, in our DFT code (168 atoms): 20 s on one H200.", "HSE06 electron–phonon couplings with the band edges in our DFT code (166 atoms): 238 s on one H100.", "DD-r²SCAN in our DFT code: both charges' relaxations, the points of both curves, and the searches for lower electronic states (166 atoms): 440 s on one H100.", "DD-r²SCAN relaxation of the perfect supercell, and band edges in the primitive cell, in our DFT code (168 atoms): 27 s on one H200.", "HISS in our DFT code: both charges' relaxations, the points of both curves, and the searches for lower electronic states (166 atoms): 585 s on one H100.", "HISS relaxation of the perfect supercell, and band edges in the primitive cell, in our DFT code (168 atoms): 41 s on one H200.", "r²SCAN in our DFT code: both charges' relaxations, the points of both curves, and the searches for lower electronic states (166 atoms): 1,648 s on 32 vCPUs (AMD EPYC 9755).", "r²SCAN relaxation of the perfect supercell, and band edges in the primitive cell, in our DFT code (168 atoms): 18 s on 32 vCPUs (AMD EPYC)."]}